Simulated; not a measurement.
{"formula": "Sr3GeO", "space_group": "Pm-3m", "property": "band gap under pressure", "method": {"name": "r²SCAN+rVV10, from cells of slightly less and more volume with the shape and atoms relaxed, at 0 K", "program": "dft", "known_error": "In our tests of r²SCAN on nine mostly stiff crystals without moments, the gap's dE/d ln V was on average 1.0 eV from the measured one and its dE/dP 7 meV per GPa, though a soft crystal's error per GPa can be many times that."}, "caution": "The crystal's structure or ground state is in some doubt; see the notes after the results.", "structure": {"cell": {"a": 5.022}, "sites": [["Sr", "3c", 0, 0.5, 0.5], ["Ge", "1a", 0, 0, 0], ["O", "1b", 0.5, 0.5, 0.5]], "relaxed_in": "r²SCAN+rVV10", "starting_structure": "a calculated one from the Open Quantum Materials Database"}, "values": {"gap_slope_with_pressure_meV_per_GPa": -29.1, "gap_slope_with_log_volume_eV": 1.54, "least_direct_gap_slope_with_log_volume_eV": 1.54, "hydrostatic_bulk_modulus_GPa": 52.9}, "ground_state": {"method": "r²SCAN+rVV10", "program": "dft", "energy_above_hull_meV_per_atom": 13, "band_gap_eV": 0.07, "magnetic_order": "none"}, "notes_on_the_results": {"notes": ["With 1% less and more volume (steps of 0.01 in ln V), and the shape and atoms relaxed, the pressure changes by +0.54 and −0.52 GPa, which is a bulk modulus of 52.9 GPa.", "The r²SCAN+rVV10 gap changes by −16 meV when squeezed and by +15 meV when stretched, so dE/d ln V is 1.54 eV and dE/dP is −29.1 meV per GPa.", "The gap stays direct, so the least direct gap has nearly the same slope.", "The remaining notes are on the crystal's structure and ground state.", "The crystal lies 13 meV per atom above another structure of this formula, a measured one (COD 1535973) in space group Pnma.", "In r²SCAN+rVV10, a gap as narrow as this crystal's is often half the real one, or less."]}, "run_times": {"this_property": ["r²SCAN+rVV10 relaxation in a fixed cell, 3 runs (5 atoms, 686 k-points, 1 step): 9 s each on 4 vCPUs (AMD EPYC), summing to 27 s.", "r²SCAN+rVV10 single point with band energies, 2 runs (5 atoms, 500 k-points): 9 s (bands at 100 k-points) and 10 s (bands at 78 k-points) on 4 vCPUs (AMD EPYC).", "Together these used 3.1 vCPU-minutes."]}}